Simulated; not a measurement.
{"formula": "PbTe", "space_group": "Fm-3m", "property": "spin–orbit splittings at the band edges", "method": {"name": "r²SCAN with spin–orbit coupling", "program": "dft", "known_error": "In our tests on 11 semiconductors with no atom heavier than tellurium, r²SCAN's split-off energies were typically 5% under the measured ones (in Carrier and Wei, arXiv:cond-mat/0403409), while its gaps are usually too narrow, and its spin splittings have had only one test against measurement (Sakano et al., arXiv:1205.3005)."}, "notes": ["The bands, and so the gap, were made self-consistent with spin–orbit coupling, with no atom moved.", "The crystal has an inversion, which with time reversal keeps every level twofold, so no band's spins are split.", "The remaining notes are on the crystal's structure and ground state.", "The ground state's two gaps alone don't show whether spin–orbit coupling has inverted the bands.", "Without spin–orbit coupling, the gap in r²SCAN+rVV10 of a compound of Pb, Bi or Po can be far wider than the real one, as it is in PbTe and Bi₂Te₃.", "With spin–orbit coupling a gap in r²SCAN+rVV10 is usually too narrow, unless the bands are inverted, so it needn't be nearer the real one than the gap without."], "caution": "Some of these results are doubtful; see the notes after them.", "structure": {"cell": {"a": 6.49}, "sites": [["Pb", "4a", 0, 0, 0], ["Te", "4b", 0.5, 0.5, 0.5]], "relaxed_in": "r²SCAN+rVV10", "starting_structure": "a guess, made by putting other elements into a known structure and scaling its cell"}, "values": {"r²SCAN_gap_without_the_coupling_eV": 1.05, "r²SCAN_gap_with_the_coupling_eV": 0.1, "valence_top_at": "L", "conduction_bottom_at": "L", "valence_spin_splitting_meV": 0, "valence_spin_splitting_coefficient_α_eV_Å": 0, "conduction_spin_splitting_meV": 0, "conduction_spin_splitting_coefficient_α_eV_Å": 0}, "measured": ["The measured band gap is 0.19 eV, at 4 K, taken here to be of the form with space group Fm-3m (quoted by Romero et al., arXiv:0808.3152, 2008).", "A measured gap includes the effects of vibrations and of spin–orbit coupling, which usually narrow it, and an optical one is lower again by the exciton's binding. Where the gap is indirect, a value that isn't said to be direct or indirect may be the lowest direct gap.", "Measured: band gap 0.32 eV (direct).", "Measured: band gap 0.31 eV (rock salt, 300 K).", "Measured: band gap 0.31 eV (direct)."], "ground_state": {"method": "r²SCAN+rVV10", "program": "dft", "energy_above_hull_meV_per_atom": 0, "magnetic_order": "none"}, "notes_on_the_results": {"notes": ["In so narrow a gap the coupling may have inverted the bands, which this calculation doesn't check.", "Without the coupling, the valence edge at L has three levels within 984 meV. With it, the second pair of levels there lies 846 meV lower than the first, and the third 1.44 eV lower. The closest fit to one threefold level has a split-off energy of 752 meV. That doesn't count as a value, since levels so far apart may be unrelated, and fit by chance.", "Without the coupling, the conduction edge at L has three levels within 400 meV. With it, the second pair of levels there lies 1.37 eV higher than the first, and the third 1.77 eV higher. The closest fit to one threefold level has a split-off energy of 1.53 eV. That doesn't count as a value, since levels so far apart may be unrelated, and fit by chance.", "The remaining notes are on the crystal's structure and ground state.", "The crystal's relaxation began in space group R3m with 2 atoms in the primitive cell, and ended within 0.03 Å of the higher symmetry of space group Fm-3m.", "The crystal's strongest bonds, judged by their lengths, formed layers before its relaxation, and now form a three-dimensional network."]}, "run_times": {"this_property": ["r²SCAN single point, 2 runs (2 atoms): 5 s (5×5×5 k-mesh) and 6 s (8×8×8 k-mesh) on 4 vCPUs (AMD EPYC).", "r²SCAN single point with band energies, 2 runs (2 atoms, 5×5×5 k-mesh): 4 s (bands at 47 k-points) and 4 s (bands at 13 k-points) on 4 vCPUs (AMD EPYC).", "r²SCAN+SOC single point with band energies (2 atoms, 5×5×5 k-mesh, with a search for the band edges over many further k-points): 6 s on 4 vCPUs (AMD EPYC).", "Together these used 1.7 vCPU-minutes."]}}